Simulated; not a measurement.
{"formula": "AgPd(IO3)3", "space_group": "P-1", "property": "an insulator's quasiparticle gap, as photoemission measures it", "method": {"name": "G₀W₀, starting from the crystal as relaxed in r²SCAN", "program": "dft", "settings": {"start": "HSE06"}, "as_run": ["G₀W₀ from HSE06, by the DFT code, on the structure that r²SCAN relaxed in the DFT code, with the screening's full dependence on frequency and without spin–orbit coupling or phonons."], "by_quantity": ["band gap, least direct gap: G₀W₀ from HSE06"], "in_general": "One step of many-body perturbation theory corrects a starting functional's band edges for screened exchange and correlation. Excitons, phonons and spin–orbit coupling, which usually lower absorption edges, are left out. Started from r²SCAN it averaged 0.1 eV above 24 simple solids' measured gaps, and started from HSE06 0.3, scattering by 0.2. From r²SCAN, shallow filled d levels left gaps too narrow, by 1.4 eV in CuCl and 0.5 in ZnO, probably partly because our basis is incomplete. The DFT code calculates the quasiparticle levels. Our own scripts extrapolate them in plane waves and k-points, interpolate the corrections onto the crystal's denser bands, and for heavy atoms may estimate spin–orbit coupling from its effect in r²SCAN."}, "notes": ["G₀W₀ from HSE06, by the DFT code, on the structure that r²SCAN relaxed in the DFT code, with the screening's full dependence on frequency and without spin–orbit coupling or phonons."], "structure": {"cell": {"a": 7.385, "b": 8.078, "c": 8.519, "alpha": 63.18, "beta": 76.7, "gamma": 82.74}, "sites": [["Ag", "2i", 0.3085, 0.164, 0.1635], ["Pd", "1a", 0, 0, 0], ["Pd", "1b", 0, 0, 0.5], ["I", "2i", 0.2588, 0.6448, 0.7632], ["I", "2i", 0.2815, 0.2054, 0.5992], ["I", "2i", 0.3045, 0.7114, 0.2145], ["O", "2i", 0.0817, 0.2222, 0.7703], ["O", "2i", 0.107, 0.861, 0.7236], ["O", "2i", 0.137, 0.2272, 0.438], ["O", "2i", 0.2198, 0.56, 0.0018], ["O", "2i", 0.2724, 0.9329, 0.014], ["O", "2i", 0.3253, 0.4466, 0.5065], ["O", "2i", 0.3319, 0.828, 0.3469], ["O", "2i", 0.4512, 0.3282, 0.8649], ["O", "2i", 0.4781, 0.764, 0.6874]], "relaxed_in": "r²SCAN", "starting_structure": "a measured one from the Crystallography Open Database"}, "values": {"band_gap_by_G₀W₀_from_HSE06_in_eV": 4.22, "least_direct_gap_by_G₀W₀_from_HSE06_in_eV": 4.27, "excess_of_the_least_direct_gap_over_the_band_gap_by_G₀W₀_from_HSE06_in_eV": 0.05}, "notes_on_the_results": {"notes": ["Band gap by G₀W₀: 4.22 eV, indirect, from the zone-boundary point k = (0, 0.5, 0) to the zone-boundary point k = (0.5, 0, 0). The least direct gap is 4.27 eV, at the zone-boundary point k = (0.5, 0, 0). Other k-points, in another valley or along a flat band, lie so near an edge in energy that whether the gap is direct is too close to tell. Taken at face value, the valence band is 0.03 eV lower at Γ than at the zone-boundary point k = (0, 0.5, 0), and the conduction band is 0.03 eV higher at the zone-boundary point k = (0.5, 0, 0.5) than at the zone-boundary point k = (0.5, 0, 0). In r²SCAN the conduction-band bottom is at the zone-boundary point k = (0.5, 0, 0.5), where G₀W₀'s band is too near its own bottom to tell which is lower. Here k is in the reciprocal axes of the conventional cell.", "In HSE06, G₀W₀'s two edge states lie 3.31 eV apart. With bare exact exchange in place of HSE06's exchange and correlation they would lie 12.1 eV apart, so screening takes back 7.8 eV. The quasiparticles' weights Z are 0.77 at the top and 0.79 at the bottom.", "Convergence: 12 k-points, with the screening and the empty bands cut off at 100 eV, give an unconverged 4.17 eV. Extrapolating the mesh, from 8 and 12 points, changes that by −0.01 eV. Extrapolating the basis, by runs with harder PAW files and cutoffs of up to 260 eV on a coarser mesh, from r²SCAN, and by a remainder that is fitted to higher cutoffs in small cells, changes it by +0.06 eV. The numerical error is about ±0.07 eV, mostly from the basis."], "on_the_method": {"caveats": ["The numerical error is about ±0.07 eV, mostly from the basis."], "uncertainty_of_the_calculation": {"band gap": "0.07 eV"}}}, "run_times": {"this_calculation": ["G₀W₀@HSE06 quasiparticle energies with their ground state (28 atoms, 2×2×2 k-mesh, 1,144 bands, 100 eV screening cutoff): 3.6 min on 16 vCPUs (Intel Xeon).", "G₀W₀@HSE06 quasiparticle energies with their ground state (28 atoms, 12 k-points, 1,144 bands, 100 eV screening cutoff): 67 s on 60 vCPUs (AMD EPYC).", "G₀W₀@r²SCAN quasiparticle energies with their ground state, 2 runs (28 atoms, 2 k-points): 23 s (1,144 bands, 100 eV screening cutoff) and 49 s (1,220 bands, 105 eV screening cutoff) on 4 vCPUs (AMD EPYC).", "G₀W₀@r²SCAN quasiparticle energies with their ground state (28 atoms, 2 k-points, 2,265 bands, 165 eV screening cutoff): 41 s on 16 vCPUs (AMD EPYC).", "G₀W₀@r²SCAN quasiparticle energies with their ground state (28 atoms, 2 k-points, 4,342 bands, 260 eV screening cutoff): 82 s on 60 vCPUs (AMD EPYC).", "r²SCAN single point with band energies (28 atoms, 3×3×3 k-mesh, bands at 5 k-points): 9 s on 16 vCPUs (AMD EPYC).", "r²SCAN+SOC single point with band energies (28 atoms, 3×3×3 k-mesh, with a search for the band edges over many further k-points): 51 s on 16 vCPUs (AMD EPYC).", "Together these used 4.0 vCPU-hours."]}}